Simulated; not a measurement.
{"formula": "Mo5P4", "space_group": "I4/m", "property": "Bader charges", "method": {"name": "r²SCAN, with Bader's analysis of the density", "program": "our DFT code", "known_error": "In our tests on over 100 crystals, our DFT code's and VASP's mean charges of an element differed by 0.01 e in the median, and by about 0.3 e at most, in perchlorates, where our DFT code's match a calculation with all the electrons."}, "notes": ["Sites are numbered by element in the order of the structure's list, and are given only where an element's atoms differ by 0.05 e or more.", "A Bader charge is not an oxidation state: in a salt it's usually smaller, and in an alloy it also counts how the atoms share the space.", "Our own script averages the atoms' charges, and gives any maximum of the density on a bond between two like atoms of a non-metal or metalloid to those atoms.", "Electrons between the atoms, as in an electride, count as an atom's unless the density has a maximum there."], "values": {"mean_charges_e": {"Mo": 0.65, "P": -0.81}, "charges_of_unlike_sites_e": {"Mo1": 0.4, "Mo2": 0.71}, "mean_basin_volumes_Å3": {"Mo": 13.7, "P": 18.0}}, "structure": {"cell": {"a": 9.369, "c": 3.205}, "sites": [["Mo", "2a", 0, 0, 0], ["Mo", "8h", 0.2939, 0.3795, 0], ["P", "8h", 0.0583, 0.2799, 0]], "relaxed_in": "r²SCAN", "starting_structure": "a calculated one from the Alexandria database"}, "ground_state": {"method": "r²SCAN", "program": "our DFT code", "energy_above_hull_meV_per_atom": 56, "magnetic_order": "none"}, "run_times": {"this_property": ["Our DFT code, r²SCAN single point with Bader charges (9 atoms, 648 k-points): 42 s on 4 vCPUs (Intel Xeon)."]}}